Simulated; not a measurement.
{"formula": "Dy2Mn3Si5", "space_group": "P4/mnc", "property": "orbital make-up of the electronic states", "method": {"name": "r²SCAN, with Löwdin's projections of the states", "program": "our DFT code", "known_error": "In our tests on 61 crystals, our DFT code and VASP agreed within 0.05 eV on a centre and 1 point on a share nine times in ten, but another choice of orbitals often changes a share by 10 to 60% of itself, and typically moves a centre by 0.1 eV, or by 0.3 for an early metal's d and 0.7 for a metal's p."}, "notes": ["Our DFT code projects the states on free atoms' orbitals, made orthogonal by Löwdin's method, and our own script averages over energy, so counts and shares are approximate.", "A shell's centre is the mean energy of the middle 80% of its filled states, over all its element's atoms, and its marks are the means around their 10% and 90% points. Its count includes its share of the bonds, so a formally empty shell has one too.", "Energies are from the Fermi level, and states are counted down to −12 eV, or −17 for Dy 5d and Si 3p. A shell may have gaps between its marks, so its centre is a mean and needn't be a level. Weight in a distant band can pull a mark far out, and the centre too.", "Densities of states are of both spins, and are converged to about 5%, except beside narrow peaks and in dips. Those at the Fermi level are averaged over about 0.1 eV, so beside a steep edge they take in its tail.", "The rest of the states lies in shells that aren't named, such as most elements' outer s, or in no orbital, as between the atoms. Most metals' empty p shells aren't projected on, so their neighbours' counts and shares take in part of that weight.", "The d shell of Dy is wide enough to take in part of the neighbours' states, so its weight in the filled states and at the Fermi level can be too high.", "The remaining notes are on the crystal's structure and ground state.", "Dy is calculated as trivalent, with its 4f electrons held in the core, so their moment and levels are left out. Its PAW file is pslibrary's, regenerated with an added f projector that was set by agreement with VASP.", "r²SCAN can give a metal moments that are too large, or that the real one lacks, and can choose the wrong order."], "caution": "The crystal's structure or ground state is in some doubt; see the notes after the results.", "structure": {"cell": {"a": 10.608, "c": 5.49}, "sites": [["Dy", "8h", 0.0742, 0.2402, 0], ["Mn", "4d", 0, 0.5, 0.25], ["Mn", "8h", 0.3612, 0.6178, 0], ["Si", "4e", 0, 0, 0.227], ["Si", "8g", 0.1753, 0.6753, 0.25], ["Si", "8h", 0.1823, 0.4795, 0]], "relaxed_in": "r²SCAN", "starting_structure": "a calculated one from the Materials Project"}, "values": {"filled_shells": {"Dy 5d": {"electrons_per_atom": 2.5, "centre_eV": -3.13, "lower_mark_eV": -8.1, "upper_mark_eV": -0.7}, "Mn 3d": {"electrons_per_atom": 5.9, "centre_eV": -2.39, "lower_mark_eV": -4.6, "upper_mark_eV": -0.8}, "Si 3p": {"electrons_per_atom": 2.9, "centre_eV": -3.96, "lower_mark_eV": -8.1, "upper_mark_eV": -1.4}}, "states_at_the_fermi_level_per_eV_per_atom": 0.4, "mean_states_per_eV_per_atom_in_ranges_from_the_fermi_level": {"−1.5 to 0 eV": 0.54, "−0.3 to 0 eV": 0.37, "0 to 0.3 eV": 0.49, "0 to 1.5 eV": 0.55}, "shares_at_the_fermi_level_percent": {"Mn 3d": 54, "Dy 5d": 19, "Si 3p": 18, "the rest": 9}, "states_at_the_fermi_level_per_eV_per_atom_of_its_element": {"Dy 5d": 0.38, "Mn 3d": 0.71, "Si 3p": 0.14}}, "ground_state": {"method": "r²SCAN", "program": "our DFT code", "energy_above_hull_meV_per_atom": 0, "magnetic_order_without_4f_moments": "ferrimagnetic", "kind_of_order_is_decided_in_this_method": false}, "notes_on_the_results": {"notes": ["Within 1.5 eV of the Fermi level the density of states, per eV and atom and averaged over about 0.1 eV, is highest (0.86) at −1.45 eV. Within 1.5 eV of the Fermi level it is lowest (0.34) at −0.30 eV.", "The remaining notes are on the crystal's structure and ground state.", "Learned potentials relaxed some other structures of this formula and put them higher, and DFT didn't calculate them, so one may still be lower.", "The magnetic order is undecided, since the lowest states are too close to rank with confidence.", "In its magnetic order, a distortion shifts atoms by up to 0.07 Å, which is averaged out in the structure that is given."]}, "run_times": {"this_property": ["Our DFT code, r²SCAN single point with density of states (40 atoms, 112 k-points, 588-point k-mesh for the density of states, spin-polarised): 6.3 min on 16 vCPUs (AMD EPYC)."]}}